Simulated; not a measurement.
{"formula": "BaScCo4P4", "space_group": "P4/mmm", "property": "relaxed structure and formation energy", "method": {"name": "r²SCAN", "program": "dft", "known_error": "On magnetic metals in our tests, it missed measured formation enthalpies by 0.08 eV per atom and volumes by 2% on average. Its competing phases and elements may have used any of our builds. Put on one zero, their energies agreed within 0.13 meV per atom in nine of ten, but about one magnetic run in fifty ended in another state."}, "notes": ["A learned potential took the relaxation's first steps, and DFT finished it. No distortion of lower symmetry was looked for, except any that an order of spins or orbitals brings, so the crystal may be unstable against one.", "The hull is built from a list of measured and predicted phases of these elements, in the same method. Most of those were relaxed by a learned potential and then loosely by DFT, which in a few left the potential's cell as it was.", "In our tests the cohesive energies of 22 transition metals missed by 0.4 eV per atom on average, and a compound carries its elements' errors in proportion.", "The states at the Fermi level are averaged over about 0.1 eV.", "A label such as P1 counts that element's sites, in the structure's order.", "Our list of phases has no other structure of this formula, so none was compared.", "r²SCAN puts the magnetic metals Cr, Fe and Co too low in energy beside many of their compounds, so one that has been made can seem unstable, most of all where that element is among its competing phases. In our tests, the formation energies of CoSb, Co₂P, Zr₂Co, HfCo₂, FeGe, FeSi and Cr₃Si lay about 0.1 to 0.2 eV per atom above measured ones, but those of Pt's alloys with Cr or Fe (CrPt₃, FePt, FePt₃ and Fe₃Pt) lay about as far below.", "r²SCAN can give a metal moments that are too large, or that the real one lacks, and can choose the wrong order."], "caution": "Some of these results are doubtful; see the notes after them.", "structure": {"cell": {"a": 3.761, "c": 10.761}, "sites": [["Ba", "1a", 0, 0, 0], ["Sc", "1d", 0.5, 0.5, 0.5], ["Co", "4i", 0, 0.5, 0.2914], ["P", "2g", 0, 0, 0.3935], ["P", "2h", 0.5, 0.5, 0.1835]], "relaxed_in": "r²SCAN", "before_relaxation": {"source": "a calculated one, made by putting other elements into a structure from the Materials Project or the Crystallography Open Database and relaxing it with the learned potential PET-OMat", "space_group": "P4/mmm", "cell": {"a": 3.75, "c": 10.919}, "sites": [["Ba", "1a", 0, 0, 0], ["Sc", "1d", 0.5, 0.5, 0.5], ["Co", "4i", 0, 0.5, 0.2898], ["P", "2g", 0, 0, 0.3966], ["P", "2h", 0.5, 0.5, 0.18]]}}, "values": {"formation_energy_eV_per_atom": -0.904, "energy_above_hull_meV_per_atom": 22, "cohesive_energy_eV_per_atom": 4.76, "band_gap_eV": 0.0, "states_at_fermi_level_per_eV_per_atom": 0.45, "unenhanced_sommerfeld_coefficient_mJ_per_K2_per_mol_of_atoms": 1.05, "density_g_per_cm3": 5.91, "volume_Å3_per_atom": 15.22, "magnetic_order": "ferromagnetic", "kind_of_order_is_decided_in_this_method": false, "net_moment_μB_per_formula_unit": 2.55, "dimensions_of_bonding": 3, "is_polar": false, "nearest_neighbours_Å": {"Co–P": 2.18, "Sc–P": 2.9, "Ba–P": 3.31}, "neighbours": {"Ba": "8 P at 3.31 Å [BaP₈ cube]", "Sc": "8 P at 2.90 Å and 8 Co at 2.93 Å [2 more P at 3.41 Å]", "Co": "4 P (2 at 2.18 and 2 at 2.21 Å), 4 Co at 2.66 Å and 2 Sc at 2.93 Å [CoP₄ tetrahedron, angles 105 to 119°]", "P1": "4 Co at 2.18 Å, 1 P at 2.29 Å and 4 Sc at 2.90 Å", "P2": "4 Co at 2.21 Å and 4 Ba at 3.31 Å"}, "shortest_distances_of_other_pairs_Å": {"Ba–Co": 3.66, "Ba–Ba": 3.76, "Sc–Sc": 3.76}, "lowest_mixture_of_other_formulas": [{"formula": "BaCo2P2", "space_group": "I4/mmm", "share_of_atoms": 0.5, "formation_energy_eV_per_atom": -0.859, "structure_is_by_analogy": true}, {"formula": "ScCo5P3", "space_group": "Pnma", "share_of_atoms": 0.338, "formation_energy_eV_per_atom": -0.786, "structure_is_from": "the Materials Project"}, {"formula": "ScP", "space_group": "Fm-3m", "share_of_atoms": 0.125, "formation_energy_eV_per_atom": -1.693, "structure_is_from": "the Materials Project"}, {"formula": "CoP2", "space_group": "P2_1/c", "share_of_atoms": 0.037, "formation_energy_eV_per_atom": -0.519, "structure_is_from": "the Materials Project"}], "energy_above_that_mixture_meV_per_atom": 22}, "notes_on_the_results": {"notes": ["Through its 8 P, Ba shares faces with 4 Ba, edges with 4 Ba and 8 Co, and corners with 16 Co. Through its 8 P, Sc shares faces with 4 Sc, edges with 4 Sc and 8 Co, and corners with 16 Co. Through its 4 P, Co shares edges with 2 Ba, 2 Sc and 4 Co, and corners with 4 Ba, 4 Sc and 4 Co (Co–P–Co 117 to 119°).", "The formation energy is relative to bcc Ba, hcp Sc (ferromagnetic in r²SCAN, unlike the real metal; the moments lower that metal by about 40 meV per Sc atom), ferromagnetic fcc Co (lower in r²SCAN than its usual form) and black P (measured enthalpies usually start from red P or else from white P, which lies higher).", "The magnetic order is undecided, since the lowest states are too close to rank with confidence."]}, "run_times": {"relaxation_and_ground_state": ["r²SCAN single point, 6 runs (10 atoms): from 9 s (288 k-points, light settings) to 48 s (288 k-points, spin-polarised, light settings) on 4 vCPUs (AMD EPYC), summing to 2.5 min.", "r²SCAN single point, 14 runs (spin-polarised): from 14 s (20 atoms, 144 k-points, light settings) to 49 s (20 atoms, 400 k-points) on 16 vCPUs (AMD EPYC), summing to 6.0 min.", "r²SCAN relaxation, 8 runs (spin-polarised): from 15 s (10 atoms, 256 k-points, 6 steps) to 40 s (20 atoms, 128 k-points, 6 steps) on 16 vCPUs (AMD EPYC), summing to 3.9 min.", "r²SCAN relaxation (10 atoms, 256 k-points, 7 steps): 23 s on 4 vCPUs (AMD EPYC).", "r²SCAN single point, 2 runs (10 atoms, 288 k-points, spin-polarised, light settings): 4.8 to 5.2 min each on 4 vCPUs (AMD EPYC).", "r²SCAN single point, 2 runs (20 atoms, 144 k-points, spin-polarised, light settings): 28 to 35 s each on 16 vCPUs (AMD EPYC).", "r²SCAN single point with band energies (10 atoms, 800 k-points, bands at 149 k-points, spin-polarised): 21 s on 16 vCPUs (AMD EPYC).", "Together these used 3.9 vCPU-hours."]}}